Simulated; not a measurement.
{"formula": "B2S3", "space_group": "Cc", "property": "a calculation that gave no result", "of": {"calculation": "a switching path"}, "method": {"name": "a switching path, for the crystal as relaxed in r²SCAN", "program": "The DFT code for the ground state"}, "notes": ["The remaining notes are on the crystal's structure and ground state.", "The gap in r²SCAN is typically 20 to 30% too narrow, by our tests."], "structure": {"cell": {"a": 9.799, "b": 5.571, "c": 6.067, "beta": 120.64}, "sites": [["B", "4a", 0, 0.0605, 0], ["B", "4a", 0.1638, 0.4063, 0.4905], ["S", "4a", 0.0453, 0.4024, 0.1119], ["S", "4a", 0.1914, 0.1027, 0.6319], ["S", "4a", 0.3693, 0.431, 0.1253]], "relaxed_in": "r²SCAN", "starting_structure": "a calculated one from the Open Quantum Materials Database"}, "ground_state": {"method": "r²SCAN", "program": "dft", "energy_above_hull_meV_per_atom": 80, "magnetic_order": "none"}, "notes_on_the_results": {"notes": ["The polarisation would be the change from a reference, a non-polar structure halfway to the reversed crystal, and each near one that DFT was given couldn't be relaxed, or changed too far as it relaxed. The search went on to far references, which take a large shear, or a shift of over 1.2 Å for some atom or 0.56 Å as a root mean square. A far one, in space group Imma, lies 886 meV per atom above the crystal. It gives no polarisation, since it has no gap, or one under 0.15 eV, in r²SCAN (whose gaps are usually too narrow). Of six far references that were found, DFT was given only the one that a learned potential, PET-OMat, chose after relaxing each itself. No value here is the potential's.", "The remaining notes are on the crystal's structure and ground state.", "The crystal lies 80 meV per atom above another structure of this formula, one from our own calculations in space group Cm, whose strongest bonds, judged by their lengths, form layers.", "Another structure of this formula, a measured one (COD 1510827) in space group P2_1/c, whose strongest bonds, judged by their lengths, form layers, lies 73 meV per atom below the crystal."]}, "run_times": {"this_calculation": ["r²SCAN relaxation, 2 runs (10 atoms): 9 s (60 k-points, 5 steps) and 34 s (4×4×4 k-mesh, 17 steps) on 4 vCPUs.", "r²SCAN relaxation, 5 runs (10 atoms): from 8 s (192 k-points, 2 steps) to 34 s (4×4×4 k-mesh, 15 steps) on 16 vCPUs, summing to 77 s.", "The learned potential PET-OMat, screening of polarisation-switching paths (10 atoms, 6 paths): 37 s on 4 vCPUs (Intel Xeon).", "Together these used 26 vCPU-minutes."]}}